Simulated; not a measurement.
{"formula": "BaSbO(BO3)", "space_group": "Pnma", "property": "point defect", "of": {"defect": "O vacancy", "site": ["O", "4c", 0.4132, 0.25, 0.5802]}, "method": {"name": "HSE06 supercell at one k-point, with the atoms held where r²SCAN left them after a search in PBEsol, and corrected for its size", "program": "VASP 6.6.1, with our DFT code for the band gap and the permittivities, and pydefect 0.10.1 for the correction", "known_error": "Seven anion vacancies' levels were 0.5 eV from measured ones on average."}, "notes": ["Only the nearest neighbours are listed, so longer bonds may be left out.", "The remaining notes are on the crystal's structure and ground state.", "The gap in r²SCAN is typically 20 to 30% too narrow, by our tests."], "caution": "Some of these results are doubtful; see the notes after them.", "structure": {"cell": {"a": 8.662, "b": 5.076, "c": 9.824}, "sites": [["Ba", "4c", 0.0063, 0.25, 0.1883], ["Sb", "4c", 0.1964, 0.25, 0.5523], ["B", "4c", 0.298, 0.25, 0.9511], ["O", "4c", 0.3036, 0.25, 0.0908], ["O", "4c", 0.4132, 0.25, 0.5802], ["O", "8d", 0.2061, 0.5101, 0.3856]], "relaxed_in": "r²SCAN", "starting_structure": "a guess, made by putting other elements into another crystal's structure, and relaxing or resizing it with learned potentials"}, "values": {"host_band_gap_eV": 4.83, "stable_charges": [2, 0], "further_charges_may_be_stable": true, "transition_levels": [{"charges": "+2/0", "above_valence_band_eV": 2.53, "below_conduction_band_eV": 2.3}]}, "ground_state": {"method": "r²SCAN", "program": "our DFT code", "energy_above_hull_meV_per_atom": 0, "magnetic_order": "none"}, "notes_on_the_results": {"notes": ["Charges from +2 to 0 were calculated, in a supercell of 56 atoms whose images lie 10.0 Å apart. There, at one mean-value k-point, away from Γ, VASP relaxed eight defect structures with PBEsol, and then, with r²SCAN, the best at each charge that the defect held. A relaxation stops, often at its first step in the second functional, once it is predicted to gain under 4 meV more in the first or 8 meV in the second, and that gain is counted. One that runs out of steps may have up to 50 meV left. The size correction (after Kumagai and Oba) uses a static permittivity of 7 to over 200 by axis. Of three sites it is on the one that is lowest at a charge of +2, by 1.27 and 1.35 eV in PBEsol. Its other charges were started only there, and on another site its levels may differ.", "VASP then ran HSE06 on three of the defect's structures and on the perfect cell, with the atoms held. Those are the states that were stable in r²SCAN or might become so, and the hybrid hasn't tested any other charge. The valence-band top is the perfect cell's highest level, moved by r²SCAN's step from its k-point to the true top, and the gap of 4.8 eV is HSE06's by our DFT code. These values leave out spin–orbit coupling, which narrows the ground state's gap by 0.02 eV.", "As the Fermi level rises through the gap, the defect's charge goes from +2 to 0. (+2/0) lies 2.53 eV above the valence-band top and 2.30 eV below the conduction-band bottom. It takes more than one electron at once (negative U), and there the charge +1 lies 0.20 eV higher. No negative state was found to be stable in the gap.", "Counting from the valence-band top, the study from r²SCAN's energies, in the same gap, has (+2/0) at 2.45 eV.", "At a charge of +2, one O atom nearby moves 1.7 Å, to lie between two empty sites, and then has 1 B at 1.40 Å and 1 Sb at 1.96 Å. At a charge of 0, its nearest Sb (at first 1.90 Å away) moves about 0.15 Å inwards.", "No run was made at a negative charge, since the search stops where PBEsol shows no level of the defect's own for more electrons, so such a state isn't ruled out.", "HSE06 often makes so wide a gap too narrow, by a few tenths of an eV or, in the widest, by over 2 eV, so levels may lie further from one edge or both than is given, and one just inside the true gap may be missed."]}, "run_times": {"this_property": ["Our DFT code, r²SCAN single point (28 atoms, 24 k-points): 21 s on 4 vCPUs (Intel Xeon).", "Our DFT code, HSE06 single point with band energies (28 atoms, 18 k-points, bands at 3 k-points): 99 s on 16 vCPUs (Intel Xeon).", "Our DFT code, r²SCAN single point with band energies (28 atoms, 54 k-points, bands at 4 k-points): 33 s on 4 vCPUs (Intel Xeon).", "Our DFT code, r²SCAN DFPT Γ-point phonons, permittivity and Born charges with their ground state (28 atoms, 24 k-points, further k-points of its own for the field's response): 96 s on 16 vCPUs (Intel Xeon).", "pydefect, finite-size charge corrections, 10 runs: 3 to 5 s each on 4 vCPUs, summing to 37 s.", "Its runs, timed or not, include those on the perfect crystal, and the semilocal search for the defect's structures."]}}